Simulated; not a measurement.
{"formula": "Cs3LaPm2Te6", "space_group": "C2/m", "property": "effective masses", "method": {"name": "r²SCAN+rVV10 without spin–orbit coupling or phonons, as the bare bands' conductivity masses, averaged over each edge's carriers at 300 K", "program": "Our DFT code and BoltzTraP2 26.3.1", "known_error": "We have no test with 4f electrons in the core, and in our tests against HSE06 with spin–orbit coupling, r²SCAN's mean masses were 8% off for the electrons of 12 semiconductors and 13% off for the holes of nine, which were mostly too light."}, "notes": ["A carrier's mass is the harmonic mean over directions.", "The distance to the next band is the least at one k-point, among the states within 0.1 eV of the edge.", "Spin–orbit coupling on its heavy atoms can change the masses markedly.", "Real 4f levels, which are left out, can lie within the gap, and then take the place of a band edge.", "Coordinates of k are in the reciprocal axes of the conventional cell.", "The remaining notes are on the crystal's structure and ground state.", "Pm is calculated as trivalent, with its 4f electrons held in the core, so their moment and levels are left out. Its PAW file is pslibrary's, regenerated with an added f projector that was set by agreement with VASP.", "The gap in r²SCAN+rVV10 is typically 20 to 30% too narrow, by our tests.", "With spin–orbit coupling a gap in r²SCAN+rVV10 is usually too narrow, so it needn't be nearer the real one than the gap without.", "The ground state's values with spin–orbit coupling are our DFT code's without it, plus the changes that VASP finds in r²SCAN, since our DFT code can't add it with our PAW files that hold 4f electrons in the core."], "caution": "The crystal's structure or ground state is in some doubt; see the notes after the results.", "values": {"electron_mass_mₑ": 0.5, "electron_masses_by_direction_mₑ": {"along b": 0.45, "along a": 0.45, "normal to the ab plane": 0.63}, "electron_density_of_states_mass_mₑ": 1.3, "effective_density_of_conduction_states_at_300_K_per_cm3": 3.5e+19, "conduction_bottom_at": "zone-boundary point k = (0, 1, 0)", "distance_to_the_next_conduction_band_eV": 0.25, "hole_mass_mₑ": 0.65, "hole_masses_by_direction_mₑ": {"along a": 0.47, "along b": 0.47, "normal to the ab plane": 2.7}, "hole_density_of_states_mass_mₑ": 1.2, "effective_density_of_valence_states_at_300_K_per_cm3": 3.4e+19, "valence_top_at": "Γ", "distance_to_the_next_valence_band_eV": 0.0}, "structure": {"cell": {"a": 8.035, "b": 13.918, "c": 9.266, "beta": 106.8}, "sites": [["Cs", "2a", 0, 0, 0], ["Cs", "4g", 0, 0.3351, 0], ["La", "2d", 0, 0.5, 0.5], ["Pm", "4h", 0, 0.1669, 0.5], ["Te", "4i", 0.2264, 0, 0.6963], ["Te", "8j", 0.2353, 0.3305, 0.6971]], "relaxed_in": "r²SCAN+rVV10", "starting_structure": "a calculated one from the Alexandria database"}, "ground_state": {"method": "r²SCAN+rVV10", "program": "our DFT code", "energy_above_hull_meV_per_atom": 1, "magnetic_order_without_4f_moments": "none"}, "notes_on_the_results": {"notes": ["Two bands meet at the valence top, to within 5 meV.", "The remaining notes are on the crystal's structure and ground state.", "The ground state's band edges weren't searched for again with spin–orbit coupling, so its gap with that may be too wide."]}, "run_times": {"this_property": ["Our DFT code, r²SCAN+rVV10 single point with band energies, 6 runs (12 atoms, 3×3×3 k-mesh): from 12 s (bands at 33 k-points) to 51 s (bands at 265 k-points) on 16 vCPUs (Intel Xeon), summing to 3.2 min.", "BoltzTraP2, band interpolation and Boltzmann transport (12 atoms, 6 bands, 751 irreducible k-points): 22 s on 4 vCPUs (AMD EPYC).", "Together these used 53 vCPU-minutes."]}}